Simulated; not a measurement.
{"formula": "Zr2CO", "space_group": "R-3m", "property": "surface energy and work function", "of": {"face": "(0 0 0 1)", "termination": "half a plane of O, with Zr at 1.47 Å beneath it as cut"}, "method": {"name": "r²SCAN on a slab", "program": "dft", "known_error": "In our r²SCAN tests, work functions were 0.2 eV too low on average and up to 0.7 (37 faces of 16 crystals), and five elements' mean surface energies within 21% of measurement; compounds' are untested."}, "notes": ["The surface stress is rough: in our test on one face of a metal, it went from 0.8 to 1.9 N/m with the mesh and the thickness.", "The cut leaves half of one plane on each side, and a face that ends in a whole plane can have very different values.", "The cut breaks 32.2 Zr–O (2.40 Å) bonds per nm², for the two new faces together.", "The slab is bare and stoichiometric. A learned potential (PET-OMat) chose its cut and starting positions, from which r²SCAN relaxed it. A reconstruction may have been missed, and no other thickness was tried."], "caution": "The crystal's structure or ground state is in some doubt; see the notes after the results.", "structure": {"cell": {"a": 3.281, "c": 16.289}, "sites": [["Zr", "6c", 0, 0, 0.2568], ["C", "3a", 0, 0, 0], ["O", "3b", 0, 0, 0.5]], "relaxed_in": "r²SCAN", "starting_structure": "a guess, made by putting other elements into another crystal's structure, and relaxing or resizing it with learned potentials", "slab": {"atoms": 24, "thickness_A": 16.3, "surface_cell": {"a": 3.28, "b": 5.68, "gamma": 90.0}}}, "values": {"surface_energy_J_per_m2": 1.39, "work_function_eV": 4.2, "tensile_surface_stress_averaged_over_directions_N_per_m": 0.8, "outer_atoms_move_out_from_slab_middle_A": {"O": -0.32}}, "ground_state": {"method": "r²SCAN", "program": "dft", "energy_above_hull_meV_per_atom": 27, "magnetic_order": "none"}, "notes_on_the_results": {"notes": ["Another cut of this face gives 1.57 J/m², as the mean of its two sides.", "The remaining notes are on the crystal's structure and ground state.", "Learned potentials relaxed some other structures of this formula and put them higher, and DFT didn't calculate them, so one may still be lower."]}, "run_times": {"this_property": ["The learned potential PET-OMat, first guess at the structure, which DFT may not use (4 atoms): 10 s on 4 vCPUs (AMD EPYC).", "The learned potential PET-OMat, screening and relaxations of candidate slabs, 3 runs (at most 112 atoms): from 28 s (1 face) to 1.8 min (13 faces) on 16 vCPUs (AMD EPYC), summing to 3.0 min.", "r²SCAN relaxation in a fixed cell, 5 runs (cell with vacuum): from 9 s (12 atoms, 121 k-points, 5 steps) to 68 s (24 atoms, 121 k-points, 9 steps) on 16 vCPUs, summing to 3.1 min.", "r²SCAN single point, 4 runs: from 21 s (12 atoms, 289 k-points, cell with vacuum) to 48 s (4 atoms, 4,284 k-points) on 4 vCPUs (AMD EPYC), summing to 2.2 min.", "r²SCAN single point, 6 runs: from 25 s to 2.1 min (both of those: 24 atoms, 170 k-points, cell with vacuum) on 16 vCPUs, summing to 5.5 min.", "Together these used 3.2 vCPU-hours.", "These runs were for 5 cuts of its faces together."]}}